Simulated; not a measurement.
{"film": "amorphous InGaZnO₄", "defect": "two H in an oxygen vacancy", "series": "Pairs of H in oxygen vacancies in amorphous InGaZnO₄, from site to site", "method": "Plane-wave PAW DFT in our DFT code, at the one k-point (¼, ¼, ¼) and at the film's own fixed lattice. r²SCAN found the structures, with the middle of a smooth cutoff at 330 eV in the searches and then at 540 eV. HSE06, DD-PBE0 and HISS are single points at those structures, at 510 eV. DD-PBE0 has 1/ε∞ = 0.276 of exact exchange, by the film's calculated ε∞, and HISS is a double range-separated hybrid. An even number of electrons was relaxed without spin, and then tested for a lower magnetic state in r²SCAN, but in the hybrids only at saddles with a narrow gap. \"HSE06, relaxed\" is no single point, but has each structure converged again in HSE06. At each charge DFT relaxed starting structures about the site, and for a full shell that stayed there a learned potential proposed more. The lowest form at the site was taken, which needn't be the lowest in the cell. Where hops were searched, it then settled, step by step, into any lower minimum that it reaches with its electrons kept, either over less than 0.2 eV or, if that minimum is no hop away, by a way no higher than its lowest hop. Values are for the settled form unless they say otherwise. At charge 0 only forms with both H on metals were searched, and others may lie lower. At +2, which was searched less widely, the pair is H₂, or one H on metal with a hydroxyl near it. A formation energy has the Fermi level at the conduction edge, counts O from ½O₂ and H from ½H₂ at rest, and has Kumagai and Oba's correction for a charge's images. A level (q/q′) is the Fermi level at which those charges tie. Levels are counted from the same method's conduction edge in the perfect cell, with its atoms at rest, so a negative one is in the gap and a positive one in the band. That edge is at Γ, from a 2×2×2 mesh. Electrons that spread over more than a quarter of the atoms are the band's, and give no value. Atoms' shares and charges, lengths and harmonic wavenumbers are r²SCAN's. A free energy adds the ideal gas and three modes for each atom that comes or goes, and no other change in the film's vibrations or edges. To see whether the glass itself had relaxed, each full shell's form was undone, with any missing O put back in the best of up to 25 holes. A form one hop away wasn't, and may include such a gain. It's the end of one of the lowest few hops, and others may end lower. In, Ga and Zn count as bonded to O within 2.65, 2.35 and 2.5 Å, and to H within 2.45, 2.2 and 2.25. A bond to O is broken or made if it passes that by 0.15 Å on both sides. Coordinates are in Å from the O, the vacant site, the H or the middle of two H.", "film's_making": "The film is modelled by 8 cubic, periodic and stoichiometric cells of 168 atoms, with no surface and no hydrogen of their own. A learned potential cooled each from a melt, at 10 K/ps from 1,900 to 700 K, at no pressure. r²SCAN relaxed the cells to zero pressure, though a cube keeps a shear stress of about 1 GPa, and aged them: it put a vacancy (neutral, and +2) or a proton at each O, or a hydride beside each metal atom, relaxed, undid that and relaxed again, and kept any form that was over 0.04 eV lower with no O–O or metal–metal bond. A wider search can still find lower ones. A sputtered or ALD film isn't made so, and its structure may differ.", "known_errors": "At 34 sites r²SCAN's search was repeated with twice the effort and another seed. Of their 60 forms, 49 kept their energy within 0.05 eV. Seven came out lower, by up to 0.4 eV (about 30% of r²SCAN's gap), and four higher, by up to 0.75. Forms in five compositions were relaxed again in cells eight times as large, in r²SCAN at the lower cutoff and with no new search. Some bare vacancies then gave their electrons to the band, and fell by 0.4 to 1.5 eV (30% of r²SCAN's gap or more), so the small cell can hold forms that a film wouldn't. They were all three neutral ones whose filled level lay within 0.3 eV of the conduction edge, three of 13 from there to 0.7, and seven of nine at +1 within 0.6, but none of 13 deeper forms. With electrons kept at the defect, 39 levels moved by 0.05 eV (root mean square; 4% of that gap), and 81 formation energies by 0.06, but 20 others, in which more than five atoms move over 0.5 Å, by 0.18 (15%). At the same structures, 16 r²SCAN levels differed in VASP by 0.04 eV, and 40 formation energies by 0.07 (root mean squares; 3 and 5% of the gap). From each method's conduction edge, 29 levels lay on average 0.57 eV higher in r²SCAN than in the RPA with G₀W₀'s edge, and 0.40 higher in HSE06 (19 and 14% of G₀W₀'s gap). DD-PBE0's and HISS's differed from the RPA's by 2 and 5% of it (root mean squares), though their gaps are 17% wider.", "lab_check": "We found no measured thermodynamic level or formation energy of this defect in an amorphous film, so those and their trends with composition are unchecked. HSE06's gap of amorphous InGaZnO₄ is 21% under measured ones, and DD-PBE0's and HISS's are 8 to 9% over.", "cell": {"atoms": "In24 Ga24 Zn24 O96", "side_Å": 12.75, "film's_density_g/cm³": 5.84}, "site": "cell 6, site 132 (GaZn3), an O that was chosen at random, apart from its cell's others", "that_O_in_the_perfect_film": {"its_metals_(and_how_many_O_each_has)": "Ga at 1.92 Å (5 O), Zn at 1.94 Å (4 O), Zn at 1.99 Å (4 O), Zn at 2.06 Å (4 O)", "Bader_charge_e": -1.29, "electron's_potential_energy_over_the_mean_at_O_eV": -0.54}, "cell's_gap_eV": {"r²SCAN": 1.39, "HSE06": 2.47, "DD-PBE0": 3.43, "HISS": 3.43, "HSE06, relaxed": 2.52}, "calculated_static_permittivity_in_the_correction": 13.1, "charges": [{"charge": "+2", "starting_structures": "31, of which 2 went to another place or bonding", "hydrogen_is": "one H on metal and a hydroxyl", "hydrogen": [{"nearest_O_Å": 2.914, "its_metals": "Zn at 1.66 Å (3 O), Zn at 1.72 Å (3 O)", "other_H_Å": 2.436, "Bader_charge_e": -0.41}, {"nearest_O_Å": 0.974, "next_O_Å": 2.07, "between_those_O_Å": 2.85, "nearest_O's_metals": "Ga at 1.96 Å (4 O), Zn at 2.03 Å (4 O), Zn at 2.32 Å (4 O)", "other_H_Å": 2.436, "Bader_charge_e": 0.61}], "from_the_chosen_site_Å": 1.05, "film's_change": {"furthest_move": "Ga by 1.34 Å", "move_over_0.5_Å": "1 Ga, 1 Zn and 1 O", "bonds_made": "1 Ga–O and 1 Zn–O"}, "atoms_within_3.5_Å_xyz": "H -0.55 -0.53 -0.95; H 0.55 0.53 0.95; O 1.41 0.83 1.29; O -1.40 0.58 1.64; Zn -0.37 0.07 -2.55; Zn -1.93 -1.44 -1.02; Ga -1.67 1.99 0.41; O 0.39 -2.01 1.71; Zn 1.33 -2.37 0.09; O -0.32 2.72 -0.55; Ga 3.00 0.66 0.16; In -1.71 -1.65 2.00; O 2.96 -1.19 -0.13; O -3.04 1.21 -0.54; Zn 1.56 -0.86 2.86; O 0.87 1.55 -2.98", "H's_wavenumbers_cm⁻¹": [3600, 1347, 1177, 926, 729, 585], "formation_energy_eV": {"r²SCAN": 2.61, "HSE06": 2.82, "DD-PBE0": 3.63, "HISS": 3.74, "HSE06, relaxed": 2.86}, "of_which_the_images'_correction_in_r²SCAN_eV": 0.4, "to_add_for_a_free_energy_eV": {"for its O, against 0.2 bar of O₂": {"100 °C": -0.4}, "for its H, against 0.05 bar of H₂": {"100 °C": 0.75}, "note": "Those two gases can't be in equilibrium together. In H₂, water sets a far lower potential for O, which wasn't calculated."}}, {"charge": "+1", "starting_structures": "2, of which 1 gave electrons to the conduction band", "hydrogen_is": "two H on metals", "hydrogen": [{"nearest_O_Å": 2.913, "its_metals": "Zn at 1.63 Å (3 O), Zn at 1.74 Å (3 O)", "other_H_Å": 2.207, "Bader_charge_e": -0.37}, {"nearest_O_Å": 2.461, "its_metals": "Zn at 1.72 Å (3 O), Zn at 1.81 Å (4 O)", "other_H_Å": 2.207, "Bader_charge_e": -0.22}], "from_the_chosen_site_Å": 0.84, "film's_change": {"furthest_move": "Ga by 1.26 Å", "move_over_0.5_Å": "1 Ga, 1 O and 1 Zn", "bonds_made": "1 Ga–O and 1 Zn–O"}, "formation_energy_eV": {"r²SCAN": 5.25, "HSE06": 5.7, "DD-PBE0": 6.17, "HISS": 6.5}, "of_which_the_images'_correction_in_r²SCAN_eV": 0.09}, {"charge": "0", "starting_structures": "39", "hydrogen_is": "two H on metals", "hydrogen": [{"nearest_O_Å": 2.837, "its_metals": "Zn at 1.59 Å (3 O), Zn at 1.77 Å (3 O)", "other_H_Å": 2.393, "Bader_charge_e": -0.4}, {"nearest_O_Å": 2.553, "its_metals": "Zn at 1.72 Å (3 O), Zn at 1.72 Å (4 O)", "other_H_Å": 2.393, "Bader_charge_e": -0.47}], "from_the_chosen_site_Å": 0.84, "film's_change": {"furthest_move": "Ga by 1.27 Å", "move_over_0.5_Å": "1 Ga and 1 O", "bonds_made": "1 Ga–O and 1 Zn–O"}, "atoms_within_3.5_Å_xyz": "H -1.03 0.07 0.61; H 1.03 -0.07 -0.61; Zn -0.53 0.52 -1.02; Zn 1.07 -1.68 1.48; Zn -2.27 -0.91 0.44; O -0.78 -0.93 -2.33; Zn 2.13 0.88 -1.54; O 0.57 2.33 -1.53; O 0.86 -2.75 -0.18; O 2.77 -0.58 1.31; O -2.09 1.71 -1.62; In 1.04 -1.89 -2.31; O 1.11 1.39 2.72; Ga 2.57 1.28 1.63; O 0.09 -1.47 3.11; O -2.10 -2.69 -0.46; O 2.81 2.02 -0.06", "H's_wavenumbers_cm⁻¹": [1616, 1368, 1174, 1056, 694, 571], "formation_energy_eV": {"r²SCAN": 4.22, "HSE06": 4.15, "DD-PBE0": 4.17, "HISS": 4.4, "HSE06, relaxed": 4.14}, "to_add_for_a_free_energy_eV": {"for its O, against 0.2 bar of O₂": {"100 °C": -0.4}, "for its H, against 0.05 bar of H₂": {"100 °C": 0.63}, "note": "Those two gases can't be in equilibrium together. In H₂, water sets a far lower potential for O, which wasn't calculated."}}], "level_(+2/0)_from_the_conduction_edge_eV": {"r²SCAN": 0.81, "HSE06": 0.67, "DD-PBE0": 0.27, "HISS": 0.33, "HSE06, relaxed": 0.64}, "stable_charge_at_the_conduction_edge,_before_any_hop": {"r²SCAN": "+2", "HSE06": "+2", "DD-PBE0": "+2", "HISS": "+2", "HSE06, relaxed": "+2"}, "those_methods_agree_on_it": true, "formation_energy_of_this_site's_vacancy_with_no_H,_before_any_settling_elsewhere,_by_charge_eV": {"+2": {"r²SCAN": 4.28, "HSE06": 4.5, "DD-PBE0": 5.34, "HISS": 5.56, "HSE06, relaxed": 4.53}, "0": {"r²SCAN": 4.16, "HSE06": 3.99, "DD-PBE0": 4.04, "HISS": 4.41, "HSE06, relaxed": 3.97}}, "energy_of_filling_it_from_H₂,_for_each_H,_with_electrons_at_the_conduction_edge_eV": {"from charge 0 to 0": {"r²SCAN": 0.03, "HSE06": 0.08, "DD-PBE0": 0.06, "HISS": -0.01, "HSE06, relaxed": 0.09}, "from charge +2 to 0": {"r²SCAN": -0.03, "HSE06": -0.17, "DD-PBE0": -0.59, "HISS": -0.58, "HSE06, relaxed": -0.19}}, "notes": ["At charge +1, in relaxed HSE06, the electrons lie in the conduction band, so there is no value.", "At charge +1, the program warns of gap_may_close in relaxed HSE06.", "At charge +1, relaxing in HSE06 led to another structure, with a move of 1.6 Å, so that has no value."], "note_on_the_runs": "A run of rough relaxations has up to four, with the time of all and the steps of the longest.", "run_times": ["rough r²SCAN relaxations of a search, in our DFT code, 22 runs (168 to 169 atoms): 90 to 475 s each on 8 vCPUs (AMD EPYC, Intel Xeon).", "relaxations with a learned potential, and not DFT, 2 runs (169 atoms): 3 to 6 s each on one shared H100.", "r²SCAN relaxation and single point, in our DFT code, 3 runs (169 atoms): 225 to 361 s each on 8 vCPUs (AMD EPYC).", "single points in HSE06, DD-PBE0, HISS, with the search for lower states, in our DFT code, 4 runs (168 to 169 atoms): 37 to 82 s each on one H200.", "HSE06 relaxation and single point, in our DFT code, 4 runs (168 to 169 atoms): 20 to 74 s each on one H200.", "r²SCAN force constants by finite differences, in our DFT code, 3 runs (168 to 169 atoms): 256 to 541 s each on 8 vCPUs (AMD EPYC).", "the molecule O₂ in each method, in our DFT code (2 atoms): 231 s on 8 vCPUs (AMD EPYC).", "the molecule H₂ in each method, in our DFT code (2 atoms): 114 s on 8 vCPUs (AMD EPYC).", "rough r²SCAN relaxations of a search, in our DFT code (168 atoms): 53 s on 4 vCPUs (AMD EPYC).", "r²SCAN relaxation and single point, in our DFT code (168 atoms): 17 s on one H100.", "single points in r²SCAN, HSE06, DD-PBE0, HISS, with the search for lower states, in our DFT code (168 atoms): 146 s on one H100.", "single points in HSE06, with the search for lower states, in our DFT code (168 atoms): 40 s on one H100."]}